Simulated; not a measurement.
{"formula": "Sr3Al", "space_group": "Pnma", "property": "magnetic ground state among collinear orders", "method": {"name": "r²SCAN", "program": "dft", "known_error": "On metals with no moment on V to Ni or in an f shell in our tests, it told rightly whether a magnet has a net moment or is an antiferromagnet in 4 of 7, gave moments to 7 of 18 that have no magnetic order, and made weak magnets' moments several times too large. Its competing phases and elements may have used any of our builds. Put on one zero, their energies agreed within 0.13 meV per atom in nine of ten, but about one magnetic run in fifty ended in another state."}, "notes": ["The moments are spins alone, and a site's is that within a sphere whose radius is about 0.4 of its atom's shortest bond.", "A label such as Sr1 counts that element's sites, in the structure's order.", "The polarisation is averaged over about 0.1 eV."], "caution": "Some of these results are doubtful; see the notes after them.", "structure": {"cell": {"a": 9.314, "b": 10.58, "c": 7.099}, "sites": [["Sr", "4c", 0.0339, 0.25, 0.1123], ["Sr", "8d", 0.1693, 0.0624, 0.643], ["Al", "4c", 0.3743, 0.25, 0.9474]], "relaxed_in": "r²SCAN", "starting_structure": "a calculated one from the Alexandria database"}, "values": {"magnetic_order": "ferromagnetic", "kind_of_order_is_decided_in_this_method": false, "net_moment_μB_per_formula_unit": 0.97, "magnetisation_T": 0.065, "site_moments_μB": {"Sr1": 0.08, "Sr2": 0.07}, "spin_polarisation_at_fermi_level_percent": 84}, "ground_state": {"method": "r²SCAN", "program": "dft", "energy_above_hull_meV_per_atom": 43}, "notes_on_the_results": {"notes": ["By their coarse meshes of k-points, the list's energies can be several meV off.", "The magnetic order is undecided, since a rougher run with opposed spins, which are slight within the atomic spheres, ended near or below parallel spins and wasn't followed up. The values are for the lowest of the other states. DFT often gives a metal weak moments that the real one lacks, so this one's may not be real.", "No state is clearly lower than this one, of those found from eight collinear starts. The list's distances and energies, per Sr, are from rougher runs with fewer k-points, on the structure relaxed from parallel spins. With the two compared states relaxed and with the full k-points, the best other state lies 28 meV per Sr higher. Most of the moment lies outside the spheres of the atoms that count as magnetic, so these energies aren't couplings between those atoms' spins. One rougher run, whose opposed spins are slight within the atomic spheres, ended 1.2 meV per Sr below parallel spins, and isn't counted among the other states. So parallel spins may lead by less or not at all."]}}